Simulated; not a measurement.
{"formula": "Si", "space_group": "Cmcm", "property": "surface energy and band edges", "of": {"face": "(0 1 0)", "terminations": ["half a plane of Si, with Si at 0.16 Å beneath it as cut", "half a plane of Si, with Si at 1.84 Å and Si at 2.29 Å beneath it as cut"]}, "method": {"name": "r²SCAN on a slab, with HSE06 for the band edges that are marked so", "program": "dft", "known_error": "In our tests on ten faces, ionisation energies were on average 0.4 eV off in HSE06 and 0.8 in r²SCAN, and up to 1.1 and 1.7 too low (MgO), and seven faces' affinities 0.3 and 0.4 eV off on average, and up to 0.9 and 1.2; the surface energy is untested."}, "notes": ["The band edges are the crystal's own, and leave out the face's states in the gap, which either side may hold.", "The cut leaves half of one plane on each side, and a face that ends in a whole plane can have very different values.", "The cut breaks 12.3 Si–Si (2.34 to 2.38 Å) bonds per nm², for the two new faces together.", "The slab's two sides differ, so its energy and stress are their means, and any pair of numbers is in the order of the terminations.", "The slab is bare and stoichiometric. A learned potential (PET-OMat) chose its cut and starting positions, from which r²SCAN relaxed it, with its middle held. A reconstruction may have been missed."], "caution": "Some of these results are doubtful; see the notes after them.", "values": {"mean_surface_energy_J_per_m2": 1.47, "ionisation_energy_eV": [4.62, 4.62], "electron_affinity_eV": [3.92, 3.92], "ionisation_energy_hse06_eV": [4.76, 4.8], "electron_affinity_hse06_eV": [3.73, 3.77], "empty_surface_states_below_conduction_bottom_eV": 0.41, "mean_tensile_surface_stress_averaged_over_directions_N_per_m": 1.5, "outer_atoms_move_out_from_slab_middle_A": [{"Si": -0.29}, {"Si": -0.87}]}, "measured": ["Measured on Si (diamond, Fd-3m): electron affinity 4.05 eV (300 K).", "Measured on Si (Fd-3m): electron affinity 4.05 eV (bulk).", "Measured on Si (Fd-3m): electron affinity 4.12 eV.", "Measured on Si (Fd-3m): electron affinity 4.15 eV.", "Measured on Si (Fd-3m): ionisation energy 5.1 eV (photothreshold).", "Measured on Si (Fd-3m): ionisation energy 5.1 eV (photoemission threshold).", "Measured on Si (Fd-3m): ionisation energy 5.188 eV (single crystal).", "Measured on Si (Fd-3m): ionisation energy 5.2 eV.", "Measured on Si (Fd-3m): surface energy 1.24 J/m² (single crystal, solid-vapour).", "Measured on Si (Fd-3m): surface energy 1.24 J/m²."], "structure": {"cell": {"a": 3.83, "b": 10.719, "c": 12.685}, "sites": [["Si", "8f", 0, 0.0287, 0.0906], ["Si", "8f", 0, 0.2427, 0.0549], ["Si", "8f", 0, 0.4287, 0.1573]], "relaxed_in": "r²SCAN", "starting_structure": "a calculated one from the Materials Project", "slab": {"atoms": 72, "thickness_A": 16.1, "surface_cell": {"a": 7.66, "b": 12.69, "gamma": 90.0}}}, "ground_state": {"method": "r²SCAN", "program": "dft", "energy_above_hull_meV_per_atom": 110, "magnetic_order": "none"}, "notes_on_the_results": {"notes": ["Relaxing forms new Si–Si bonds of 2.33 Å in place of severed ones.", "It moves Si atoms by up to 1.6 Å, so the values are of a face that has rearranged, and may no longer end as it was cut.", "HSE06 was run on a mesh that is coarse for a slab with no gap, so its band edges are less sure.", "Another cut of this face gives 1.49 J/m², as the mean of its two sides.", "The remaining notes are on the crystal's structure and ground state.", "Another structure of this formula, a measured one (COD 4104917) in space group Fd-3m, lies 110 meV per atom below the crystal.", "At its size, the gap in r²SCAN is typically 20 to 40% too narrow, by our tests, and can be under half the real one."]}, "run_times": {"this_property": ["The learned potential PET-OMat, first guess at the structure, which DFT may not use (12 atoms): 7 s on 4 vCPUs (AMD EPYC).", "The learned potential PET-OMat, screening and relaxations of candidate slabs, 3 runs (at most 128 atoms): from 75 s (1 face) to 8.8 min (14 faces) on 16 vCPUs (AMD EPYC), summing to 12 min.", "r²SCAN relaxation in a fixed cell, 12 runs (cell with vacuum): from 7 s (12 atoms, 36 k-points, 4 steps) to 2.1 min (72 atoms, 15 k-points, 11 steps) on 16 vCPUs (AMD EPYC), summing to 6.3 min.", "r²SCAN single point, 19 runs: from 8 s (24 atoms, 84 k-points) to 91 s (72 atoms, 40 k-points, cell with vacuum) on 16 vCPUs (AMD EPYC), summing to 9.9 min.", "r²SCAN single point, 3 runs: from 11 s (12 atoms, 36 k-points, cell with vacuum) to 19 s (24 atoms, 12 k-points, cell with vacuum) on 4 vCPUs (AMD EPYC), summing to 45 s.", "HSE06 single point with band energies (12 atoms, 96 k-points, bands at 2 k-points): 21 s on 16 vCPUs (AMD EPYC).", "r²SCAN single point with band energies (12 atoms, 96 k-points, bands at 1 k-point): 7 s on 4 vCPUs (AMD EPYC).", "r²SCAN single point with band energies (72 atoms, 40 k-points, bands at 14 k-points, cell with vacuum): 93 s on 16 vCPUs (AMD EPYC).", "HSE06 single point, 4 runs (cell with vacuum): from 2.1 min (12 atoms, 36 k-points) to 16 min (36 atoms, 12 k-points) on 16 vCPUs (AMD EPYC), summing to 29 min.", "Together these used 16 vCPU-hours.", "These runs were for 4 cuts of its faces together."]}}